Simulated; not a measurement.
{"formula": "ZrI2Br", "space_group": "Cmcm", "property": "Bader charges", "method": {"name": "r²SCAN+rVV10, with Bader's analysis of the density", "program": "our DFT code", "known_error": "In our tests on over 100 crystals, our DFT code's and VASP's mean charges of an element differed by 0.01 e in the median, and by about 0.3 e at most, in perchlorates, where our DFT code's match a calculation with all the electrons."}, "notes": ["A Bader charge is not an oxidation state: in a salt it's usually smaller, and in an alloy it also counts how the atoms share the space.", "Our own script averages the atoms' charges, and gives any maximum of the density on a bond between two like atoms of a non-metal or metalloid to those atoms.", "Electrons between the atoms, as in an electride, count as an atom's unless the density has a maximum there.", "The values leave out spin–orbit coupling.", "The remaining notes are on the crystal's structure and ground state.", "Without a U, r²SCAN+rVV10 can turn an insulating oxide or halide with moments into a metal.", "r²SCAN+rVV10 can give a metal moments that are too large, or that the real one lacks, and can choose the wrong order."], "caution": "The crystal's structure or ground state is in some doubt; see the notes after the results.", "structure": {"cell": {"a": 12.912, "b": 6.929, "c": 6.42}, "sites": [["Zr", "4a", 0, 0, 0], ["I", "8g", 0.1609, 0.1817, 0.25], ["Br", "4c", 0, 0.6869, 0.25]], "relaxed_in": "r²SCAN+rVV10", "starting_structure": "a calculated one from the Open Quantum Materials Database"}, "values": {"mean_charges_e": {"Zr": 1.74, "I": -0.55, "Br": -0.64}, "mean_basin_volumes_Å3": {"Zr": 14.8, "I": 45.8, "Br": 37.0}}, "ground_state": {"method": "r²SCAN+rVV10", "program": "our DFT code", "energy_above_hull_meV_per_atom": 6, "magnetic_order": "antiferromagnetic", "kind_of_order_is_decided_in_this_method": false}, "notes_on_the_results": {"notes": ["The remaining notes are on the crystal's structure and ground state.", "An estimate puts this formula's other structure higher. It rests on a stored DFT result in our DFT code's r²SCAN, shifted by a fit to the scale of our DFT code's r²SCAN+rVV10. Only the shift depends on a structure that a learned potential relaxed.", "The magnetic order is undecided, since the lowest states are too close to rank with confidence."]}, "run_times": {"this_property": ["Our DFT code, r²SCAN+rVV10 single point with Bader charges (16 atoms, 168 k-points, spin-polarised): 65 s on 16 vCPUs (AMD EPYC)."]}}